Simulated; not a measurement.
{"formula": "YAgSe2", "space_group": "P-42_1m", "property": "Seebeck coefficient against doping and temperature", "of": {"carriers": "electrons"}, "method": {"name": "Boltzmann equation at a constant relaxation time, on HSE06's bands with spin–orbit coupling, as our own script fitted them to its levels and r²SCAN's", "program": "The DFT code and BoltzTraP2 26.3.1", "known_error": "In our only tests with gaps over 1 eV in r²SCAN, on three oxides and TiCoSb, whose gaps reach 2.2 eV, it fell short of all 14 measured coefficients, typically by a third."}, "notes": ["Each mass is that of one parabolic band with as many electrons and the same conductivity or Seebeck coefficient.", "The values without an axis are for grains of all orientations side by side.", "While one sign of carrier conducts, the coefficient depends on how the relaxation time changes with energy, and not on its length. The second set of values has scattering in proportion to the density of states, which in doped crystals missed measurements by more, nearly always falling short, and sometimes had the wrong sign.", "Doping only moves the Fermi level in the static crystal's bands, which is crude at 10²¹ per cm³. Phonon drag and polarons are left out, and whether the crystal can be so doped or so heated isn't calculated.", "The remaining notes are on the crystal's structure and ground state.", "r²SCAN puts Cu's and Ag's filled d levels too high, so such a compound's gap is typically 0.6 to 1.1 eV too narrow, and can close."], "values": {"net_doping_per_cm3": [1e+18, 1e+19, 1e+20, 1e+21], "seebeck_coefficient_microvolt_per_K": {"300 K": [-375, -188, -64, -48], "600 K": [-482, -289, -141, -93], "900 K": [-576, -381, -218, -129]}, "seebeck_coefficient_with_scattering_by_density_of_states_microvolt_per_K": {"300 K": [-324, -140, -19, 5], "600 K": [-409, -216, -54, -4], "900 K": [-468, -272, -96, -15]}, "seebeck_coefficient_by_axis_microvolt_per_K": {"a": {"300 K": [-368, -181, -53, -55], "600 K": [-465, -272, -120, -99], "900 K": [-552, -357, -196, -133]}, "c": {"300 K": [-387, -200, -78, -44], "600 K": [-506, -314, -164, -88], "900 K": [-604, -409, -239, -126]}}, "conductivity_over_relaxation_time_1e18_per_ohm_m_s": {"300 K": [0.067, 0.65, 5.4, 42], "600 K": [0.06, 0.59, 5.2, 42], "900 K": [0.053, 0.52, 4.8, 40]}, "conductivity_over_relaxation_time_by_axis_1e18_per_ohm_m_s": {"a": {"300 K": [0.065, 0.63, 4.5, 26], "600 K": [0.054, 0.52, 4.1, 26], "900 K": [0.043, 0.42, 3.6, 26]}, "c": {"300 K": [0.07, 0.71, 7.2, 75], "600 K": [0.072, 0.72, 7.4, 72], "900 K": [0.072, 0.73, 7.3, 68]}}, "undoped_seebeck_coefficient_microvolt_per_K": {"900 K": -123}, "undoped_seebeck_coefficient_with_scattering_by_density_of_states_microvolt_per_K": {"900 K": -219}, "undoped_seebeck_coefficient_by_axis_microvolt_per_K": {"a": {"900 K": 12}, "c": {"900 K": -324}}, "undoped_conductivity_over_relaxation_time_1e18_per_ohm_m_s": {"900 K": 3.7e-05}, "undoped_conductivity_over_relaxation_time_by_axis_1e18_per_ohm_m_s": {"a": {"900 K": 3.3e-05}, "c": {"900 K": 4.5e-05}}, "undoped_carriers_of_each_sign_per_cm3": {"900 K": 380000000000000.0}, "fermi_level_above_the_conduction_band_bottom_eV": {"300 K": [-0.05, 0.02, 0.17, 0.45], "600 K": [-0.15, -0.03, 0.15, 0.43], "900 K": [-0.3, -0.11, 0.1, 0.4]}, "conductivity_mass_in_electron_masses": {"300 K": [0.42, 0.43, 0.52, 0.66], "600 K": [0.47, 0.48, 0.55, 0.68], "900 K": [0.53, 0.54, 0.58, 0.71]}, "seebeck_mass_in_electron_masses": {"300 K": [0.4, 0.4, 0.47, 1.6], "600 K": [0.46, 0.47, 0.6, 1.6], "900 K": [0.63, 0.65, 0.8, 1.7]}, "highest_power_factor_over_relaxation_time_1e10_W_per_m_K2_s": {"300 K": 9.9, "600 K": 36, "900 K": 66}, "doping_at_that_power_factor_per_cm3": {"300 K": 1e+21, "600 K": 1e+21, "900 K": 1e+21}, "seebeck_coefficient_at_that_power_factor_microvolt_per_K": {"300 K": -48, "600 K": -93, "900 K": -129}, "with_a_coefficient_of_at_least_100_microvolt_per_K": {"highest_power_factor_over_relaxation_time_1e10_W_per_m_K2_s": {"300 K": 2.5, "600 K": 29}, "doping_at_that_power_factor_per_cm3": {"300 K": 2e+19, "600 K": 7e+20}, "seebeck_coefficient_at_that_power_factor_microvolt_per_K": {"300 K": -132, "600 K": -100}}, "gap_of_these_bands_eV": 1.83}, "structure": {"cell": {"a": 6.781, "c": 4.281}, "sites": [["Ag", "2a", 0, 0, 0], ["Y", "2c", 0, 0.5, 0.2171], ["Se", "4e", 0.2015, 0.7015, 0.7245]], "relaxed_in": "r²SCAN", "starting_structure": "a calculated one from the Alexandria database"}, "ground_state": {"method": "r²SCAN", "program": "dft", "energy_above_hull_meV_per_atom": 0, "magnetic_order": "none"}, "notes_on_the_results": {"notes": ["The bands are r²SCAN's, corrected by a fit to HSE06's own levels at 39 k-points. Near the edges the fit misses a point that is left out of it by about 3 meV, on average.", "The bands have a gap of 1.83 eV, against a gap of 1.36 eV in r²SCAN with spin–orbit coupling.", "Within 0.3 eV of their bottom, the conduction bands have minima at Γ (one valley) and at Γ (one valley, 0.27 eV higher).", "The sums count the calculated bands' states within 1.2 eV of the band edges, with BoltzTraP2's limit on the Fermi function's argument (fd._FD_XMAX) set to 60. For the second set, our script finds the mean squared velocity at each energy in bins of 0.005 meV, on up to eight randomly shifted k-meshes.", "BoltzTraP2 interpolated the bands from 97 k-points that symmetry leaves distinct, and misses further points near the edges by about 1 meV. As a check, the sums were repeated with those further points in the interpolation, with other random shifts. That changes the given tables of Seebeck coefficients and conductivities by 2% or less, with a coefficient's size taken as at least 86 μV/K and at most 500.", "The undoped values hang on the gap, and the coefficient above all on the assumption that electrons and holes have the same relaxation time. At 900 K they hold only for a perfect crystal, since a real one's defects can outnumber so few carriers. At 300 and 600 K so few carriers cross the gap that they aren't given.", "The highest power factor is sought among the dopings of 10¹⁷ to 10²¹ per cm³ that give the coefficient the carriers' own sign, and leave the Fermi level within 0.5 eV of the gap. At 300, 600 and 900 K it is still rising at one of those limits. At 300 and 600 K its coefficient is under 100 μV/K in size, so the carriers' own conduction of heat would leave a poor thermoelectric."]}, "run_times": {"this_property": ["r²SCAN+SOC single point with band energies, 3 runs (8 atoms, 48 k-points): from 13 s (bands at 33 k-points) to 25 s (bands at 20 k-points) on 16 vCPUs, summing to 61 s.", "r²SCAN+SOC single point with band energies, 3 runs (8 atoms, 48 k-points): from 31 s (bands at 3 k-points) to 53 s (bands at 12 k-points) on 4 vCPUs (Intel Xeon), summing to 2.1 min.", "Gaussian-process model of a hybrid's correction to the bands, 3 runs: 1 s each on 4 vCPUs, summing to 3 s.", "HSE06+SOC single point with band energies, 2 runs (8 atoms, 16 k-points, light settings): 1.9 min (bands at 14 k-points) and 4.5 min (bands at 18 k-points) on 16 vCPUs.", "BoltzTraP2, band interpolation and Boltzmann transport, 2 runs (8 atoms, 14 bands): 16 s (125 irreducible k-points) and 19 s (97 irreducible k-points) on 4 vCPUs (AMD EPYC).", "BoltzTraP2, band interpolation and search for valleys (8 atoms, 14 bands, 97 irreducible k-points): 2 s on 4 vCPUs (Intel Xeon).", "Together these used 2.2 vCPU-hours."]}}